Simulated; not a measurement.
{"formula": "ZnCr2Se4", "space_group": "Fd-3m", "property": "relaxed structure and ground state", "method": {"name": "r²SCAN", "program": "dft", "in_general": "The crystal is relaxed with density functional theory in a plane-wave PAW code, using r²SCAN, a meta-GGA functional, with spin. DFT starts from a learned potential's guess (PET-MAD or PET-OMat) where that lies near the starting structure, and from the starting structure too where the guess goes far. A few collinear magnetic orders are tried wherever a moment survives, and the relaxation keeps the starting symmetry unless such an order lowers it. All this is at 0 K, for perfectly ordered crystals, without zero-point energy, spin–orbit coupling, a Hubbard U or long-range dispersion forces."}, "values": {"volume_Å3_per_atom": 20.88, "density_g_per_cm3": 5.51, "formation_energy_eV_per_atom": -0.869, "cohesive_energy_eV_per_atom": 3.52, "band_gap_eV": 0.68, "least_direct_gap_eV": 0.77, "magnetic_order": "ferromagnetic", "net_spin_moment_μB_per_formula_unit": 6.0, "largest_atomic_spin_moment_μB": 2.92}, "structure": {"origin_choice": 2, "cell": {"a": 10.536}, "sites": [["Zn", "8a", 0.125, 0.125, 0.125], ["Cr", "16d", 0.5, 0.5, 0.5], ["Se", "32e", 0.2594, 0.2594, 0.2594]], "relaxed_in": "r²SCAN", "starting_structure": "a calculated one from the Materials Project", "before_relaxation": {"space_group": "Fd-3m", "origin_choice": 2, "cell": {"a": 10.542}, "sites": [["Zn", "8a", 0.125, 0.125, 0.125], ["Cr", "16d", 0.5, 0.5, 0.5], ["Se", "32e", 0.2596, 0.2596, 0.2596]]}}, "notes_on_the_results": {"notes": ["Relaxed ZnCr₂Se₄: space group Fd-3m, 14 atoms in the primitive cell, 20.88 Å³ per atom, 5.51 g/cm³", "Neighbours: Zn has 4 Se at 2.45 Å [ZnSe₄ tetrahedron]. Cr has 6 Se at 2.54 Å [CrSe₆ octahedron, angles 85 to 95°]. Se has 1 Zn at 2.45 Å and 3 Cr at 2.54 Å. The shortest Cr–Cr distance is 3.72 Å.", "Formation energy: −0.869 eV per atom, from hcp Zn (space group P6_3/mmc), antiferromagnetic bcc Cr (space group Im-3m) and trigonal Se (space group P3_121).", "Magnetism: ferromagnetic, with a net moment of 6.00 μB per formula unit (μ₀M = 0.478 T). The moments within atomic spheres, whose radii are about 0.4 of each atom's shortest bond and so grow with it, are Cr 2.92, Se −0.09 μB.", "This is the lowest state found from six collinear starts. On the structure relaxed from parallel spins, rougher runs with fewer k-points give the states these energies in meV per Cr, by the share of Cr–Cr pairs that are opposed: parallel, 0; 1/4 at 3.72 Å and half at 6.45 Å, +9.9; 1/3 at 3.72 Å and 2/3 at 6.45 Å, +12.2; 2/3 at 3.72 Å and 1/3 at 6.45 Å, +33. With each relaxed and with the full k-points, the best other state lies 9.0 meV per Cr higher. The gap depends on that small lead: on the k-points of the final runs in r²SCAN, the opposed order at +9.0 meV per Cr has a gap about 0.4 eV wider than this one's. The list leaves out further states, from +42 up.", "Band gap (r²SCAN): 0.68 eV, from the top of the valence bands at Γ in the majority spin to the bottom of the conduction bands at Γ in the other. The least direct gap within one spin is 0.77 eV, at Γ."]}, "run_times": {"this_calculation": ["r²SCAN single point, 8 runs: from 6 s (14 atoms, 4×4×4 k-mesh, light settings) to 33 s (28 atoms, 32 k-points, spin-polarised, light settings) on 4 vCPUs (AMD EPYC), summing to 2.5 min.", "r²SCAN single point, 2 runs (28 atoms, spin-polarised): 11 s (32 k-points, light settings) and 16 s (64 k-points) on 16 vCPUs (AMD EPYC).", "r²SCAN relaxation, 2 runs (spin-polarised): 8 s (14 atoms, 4×4×4 k-mesh, 5 steps) and 14 s (28 atoms, 25 k-points, 4 steps) on 16 vCPUs (AMD EPYC).", "r²SCAN single point with band energies (14 atoms, 128 k-points, bands at 32 k-points, spin-polarised): 12 s on 16 vCPUs (AMD EPYC).", "r²SCAN single point with band energies (14 atoms, 128 k-points, bands at 2 k-points, spin-polarised): 21 s on 4 vCPUs (AMD EPYC).", "Together these used 28 vCPU-minutes."]}}